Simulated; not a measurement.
{"formula": "CaAu2Zn5", "space_group": "Immm", "property": "optical response and colour of a metal", "method": {"name": "r²SCAN", "program": "dft", "known_error": "In our tests on 21 metals, its reflectance near 633 nm missed the measured one by 4 percentage points in the median, but by 19 to 28 in copper, TiN and AuAl₂, and in an earlier test by 38 in VN."}, "notes": ["The spectrum is that of independent particles, without local fields or spin–orbit coupling. The free electrons' damping isn't calculated, but taken as 0.1 eV. The transitions between bands are smeared by 0.1 eV, and their lifetimes, which would smooth peaks and dips, are left out.", "A reflectance is a flat surface's at normal incidence, and the colour is that of its mirror reflection in daylight. They and ε are means over polarisations. The film is free-standing and has that mean ε, and the sunlight is AM1.5G. The sphere is far smaller than the wavelength, and a value for a range is a mean over photon energy.", "r²SCAN puts the filled d bands of Au too high, so any transitions from them begin too low, in a true metal by some tenths of an eV.", "The lowest plasmon is taken as the first energy at which ε₁ rises through zero with an ε₂ under 2, or under 5 if that zero is sharp. The strongest peak of energy loss can lie far higher. Over 8 eV ε₁ often grazes zero, so the plasmon can be many eV wide, and another zero could have counted. Its energy hasn't been tested against measurement."], "values": {"unscreened_plasma_energy_of_free_electrons_eV": 6.14, "least_unscreened_plasma_energy_over_polarisations_eV": 5.48, "polarisation_of_plasmon_and_onset": "along c", "lowest_plasmon_eV": 11.04, "interband_onset_eV": null, "reflectance_percent": {"450 nm": 73, "550 nm": 73, "633 nm": 73, "650 nm": 74}, "permittivity_at_633_nm": {"ε1": -17, "ε2": 18}, "interband_ε2": {"0.5 eV": 98, "0.75 eV": 71, "1 eV": 41, "1.25 eV": 29, "1.5 eV": 24, "2 eV": 17, "3 eV": 6.4, "5 eV": 5.0}, "plasmonic_quality_−ε1/ε2_at_633_nm": 0.92, "colour_CIELAB": {"L*": 89, "a*": -1, "b*": 0, "C*": 1}, "sunlight_absorbed_by_an_opaque_piece_percent": 24, "daylight_through_a_10_nm_film_percent": 22, "width_of_hyperbolic_range_eV": 0.0, "absorption_of_a_small_sphere_in_water_um2_per_um3": {"400 to 700 nm": 16, "700 to 1350 nm": 3.1}, "mean_interband_ε2_from_800_to_2500_nm": 49}, "structure": {"cell": {"a": 3.814, "b": 7.46, "c": 10.151}, "sites": [["Ca", "2a", 0, 0, 0], ["Au", "4j", 0.5, 0, 0.2432], ["Zn", "2d", 0.5, 0, 0.5], ["Zn", "8l", 0, 0.1903, 0.3679]], "relaxed_in": "r²SCAN", "starting_structure": "a calculated one from the Alexandria database"}, "ground_state": {"method": "r²SCAN", "program": "dft", "energy_above_hull_meV_per_atom": 56, "magnetic_order": "none"}, "notes_on_the_results": {"notes": ["The free electrons' plasma energy is 6.14 eV (6.4 along a, 5.5 along b and 6.5 along c). The plasmon is given for light polarised along c, where the crystal conducts best. With the transitions between bands, the lowest plasmon lies at 11.04 eV, where that polarisation's ε₁ rises through zero and ε₂, with the free electrons' part, is 1.1.", "For light polarised along c, the ε₂ of the transitions between bands is already over 1 at 0.3 eV, the lowest energy that is looked at, so no onset is given. A clear window, in which it stays under 1 just above the plasmon, is looked for only where the plasmon lies under 5 eV.", "At 633 nm, depending on the polarisation, it reflects 72% along a, 75% along b and 72% along c, a contrast of 3 points.", "The absorption of a small sphere of it in water has no strong, clear peak between 0.5 and 5 eV, but rises to 103 μm² per μm³ by 5 eV. The sphere's plasmon needs ε₁ near −3.5 and a small ε₂."]}, "run_times": {"this_property": ["r²SCAN single point with independent-particle optics (8 atoms, 432 k-points, 216-point k-mesh for the optics, 105 bands, k·p interpolation between the k-points): 85 s on 4 vCPUs (AMD EPYC)."]}}